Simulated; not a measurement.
{"formula": "SrPdCu2", "space_group": "Pmmn", "property": "optical response and colour of a metal", "method": {"name": "r²SCAN", "program": "dft", "known_error": "In our tests on 21 metals, its reflectance near 633 nm missed the measured one by 4 percentage points in the median, but by 19 to 28 in copper, TiN and AuAl₂, and in an earlier test by 38 in VN."}, "notes": ["The spectrum is that of independent particles, without local fields or spin–orbit coupling. The free electrons' damping isn't calculated, but taken as 0.1 eV. The transitions between bands are smeared by 0.1 eV, and their lifetimes, which would smooth peaks and dips, are left out.", "A reflectance is a flat surface's at normal incidence, and the colour is that of its mirror reflection in daylight. They and ε are means over polarisations. The film is free-standing and has that mean ε, and the sunlight is AM1.5G. The sphere is far smaller than the wavelength, and a value for a range is a mean over photon energy.", "r²SCAN puts the filled d bands of Cu too high, so any transitions from them begin too low, in a true metal by some tenths of an eV.", "The lowest plasmon is taken as the first energy at which ε₁ rises through zero with an ε₂ under 2, or under 5 if that zero is sharp. The strongest peak of energy loss can lie far higher."], "structure": {"origin_choice": 2, "cell": {"a": 4.258, "b": 6.619, "c": 5.713}, "sites": [["Sr", "2a", 0.25, 0.25, 0.1162], ["Pd", "2b", 0.25, 0.75, 0.3229], ["Cu", "4e", 0.25, 0.0569, 0.5966]], "relaxed_in": "r²SCAN", "starting_structure": "a calculated one from the Alexandria database"}, "values": {"unscreened_plasma_energy_of_free_electrons_eV": 4.38, "least_unscreened_plasma_energy_over_polarisations_eV": 2.84, "polarisation_of_plasmon_and_onset": "along a", "lowest_plasmon_eV": 6.84, "interband_onset_eV": null, "reflectance_percent": {"450 nm": 50, "550 nm": 50, "633 nm": 54, "650 nm": 55}, "permittivity_at_633_nm": {"ε1": -4.2, "ε2": 11}, "interband_ε2": {"0.5 eV": 61, "0.75 eV": 32, "1 eV": 25, "1.25 eV": 16, "1.5 eV": 11, "2 eV": 11, "3 eV": 6.9, "5 eV": 3.7}, "plasmonic_quality_−ε1/ε2_at_633_nm": 0.38, "colour_CIELAB": {"L*": 76, "a*": 3, "b*": 2, "C*": 3}, "sunlight_absorbed_by_an_opaque_piece_percent": 40, "daylight_through_a_10_nm_film_percent": 40, "width_of_hyperbolic_range_eV": 0.0, "absorption_of_a_small_sphere_in_water_um2_per_um3": {"400 to 700 nm": 25, "700 to 1350 nm": 6.7}, "mean_interband_ε2_from_800_to_2500_nm": 25}, "ground_state": {"method": "r²SCAN", "program": "dft", "energy_above_hull_meV_per_atom": 52, "magnetic_order": "none"}, "notes_on_the_results": {"notes": ["The free electrons' plasma energy is 4.38 eV (5.7 along a, 4.2 along b and 2.8 along c). The plasmon is given for light polarised along a, where the crystal conducts best. With the transitions between bands, the lowest plasmon lies at 6.84 eV, where that polarisation's ε₁ rises through zero and ε₂, with the free electrons' part, is 1.3. By axis, the lowest plasmons are: 6.84 eV along a, 7.05 eV along b and none under 8 eV (a zero at 0.62 eV is too damped) along c.", "For light polarised along a, the ε₂ of the transitions between bands is already over 1 at 0.3 eV, the lowest energy that is looked at, so no onset is given. A clear window, in which it stays under 1 just above the plasmon, is looked for only where the plasmon lies under 5 eV.", "At 633 nm, by axis, ε is −8.9 + 9.6i along a, −4.6 + 13i along b and 0.98 + 11i along c. Depending on the polarisation, it reflects 66% along a, 55% along b and 42% along c, a contrast of 24 points.", "The absorption of a small sphere of it in water has no strong, clear peak between 0.5 and 5 eV, but rises to 125 μm² per μm³ by 5 eV. The sphere's plasmon needs ε₁ near −3.5 and a small ε₂.", "From 1.54 eV to 4.05 eV, ε₁ is negative for one polarisation and positive for another, and that is the widest of several such stretches. But to count as hyperbolic it has to be larger in size than ε₂ in both, and no such range is 0.05 eV wide. Within that stretch it comes nearest at 3.12 eV, where ε is −4.2 + 6.0i along a, −3.1 + 7.3i along b and 3.4 + 7.9i along c."]}, "run_times": {"this_property": ["r²SCAN single point with independent-particle optics (8 atoms, 400 k-points, 200-point k-mesh for the optics, 135 bands, k·p interpolation between the k-points): 3.0 min on 4 vCPUs (Intel Xeon)."]}}